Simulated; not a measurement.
{"formula": "Li2DyYS4", "space_group": "P2/m", "property": "relaxed structure and formation energy", "method": {"name": "r²SCAN", "program": "our DFT code", "known_error": "On compounds of trivalent lanthanides with 4f in the core in our tests, it missed measured volumes by 1.5% and five formation enthalpies by 0.1 eV per atom on average. Its competing phases and elements may have used any of our builds. Put on one zero, their energies agreed within 0.13 meV per atom in nine of ten, but about one magnetic run in fifty ended in another state."}, "notes": ["A learned potential took the relaxation's first steps, and DFT finished it. No distortion of lower symmetry was looked for, except any that an order of spins or orbitals brings, so the crystal may be unstable against one.", "The hull is built from a list of measured and predicted phases of these elements, in the same method. Most of those were relaxed by a learned potential and then loosely by DFT, which in a few left the potential's cell as it was.", "A label such as Li1 counts that element's sites, in the structure's order.", "The formation energy is relative to bcc Li, hcp Dy (taken without spin, though weak 5d moments would lower that metal by about 20 meV per atom in r²SCAN with 4f frozen), hcp Y (ferromagnetic in r²SCAN, unlike the real metal; the moments lower that metal by about 40 meV per Y atom) and orthorhombic S₈.", "Our list of phases has no other structure of this formula, so none was compared.", "Dy is calculated as trivalent, with its 4f electrons held in the core, so their moment and levels are left out. Its PAW file is pslibrary's, regenerated with an added f projector that was set by agreement with VASP.", "Holding 4f in the core leaves false steps in formation energy from one lanthanide to the next. The energy above the hull mostly cancels these steps. A frozen 4f shell overstates the lanthanides' contraction. In our r²SCAN tests against measured cells, insulators' volumes were typically 2% too large with Pr or Nd and 1 to 2% too small with Dy to Tm, against 0.5% too large with Y, La or Lu.", "The gap in r²SCAN is usually too narrow, but the 4f levels that are left out, above all Pr's and Tb's, can really lie inside a wide gap, and make the real one narrower still."], "values": {"formation_energy_eV_per_atom": -2.124, "energy_above_hull_meV_per_atom": 0, "band_gap_eV": 2.35, "gap_is_direct": true, "least_direct_gap_eV": 2.35, "density_g_per_cm3": 4.01, "volume_Å3_per_atom": 20.39, "magnetic_order_without_4f_moments": "none", "dimensions_of_bonding": 3, "is_polar": false, "nearest_neighbours_Å": {"Dy–S": 2.73, "Li–S": 2.73, "Y–S": 2.73}, "neighbours": {"Li1": "6 S at 2.73 Å [LiS₆ octahedron]", "Li2": "6 S at 2.74 Å [LiS₆ octahedron]", "Dy": "6 S at 2.73 Å [DyS₆ octahedron]", "Y": "6 S at 2.73 Å [YS₆ octahedron]", "S1": "2 Dy at 2.73 Å, 3 Li (1 at 2.73 and 2 at 2.74 Å) and 1 Y at 2.73 Å", "S2": "1 Dy at 2.73 Å, 2 Y at 2.73 Å and 3 Li (2 at 2.73 and 1 at 2.74 Å)"}, "shortest_distances_of_other_pairs_Å": {"Li–Dy": 3.82, "Li–Y": 3.82, "Li–Li": 3.91, "Dy–Y": 3.91, "Dy–Dy": 3.91, "Y–Y": 3.91}, "lowest_mixture_of_other_formulas": [{"formula": "LiDyS2", "space_group": "R-3m", "share_of_atoms": 0.5, "formation_energy_eV_per_atom": -2.126, "structure_is_from": "the Materials Project"}, {"formula": "LiYS2", "space_group": "R-3m", "share_of_atoms": 0.5, "formation_energy_eV_per_atom": -2.123, "structure_is_from": "the Materials Project"}], "energy_above_that_mixture_meV_per_atom": 0}, "structure": {"cell": {"a": 6.571, "b": 3.906, "c": 6.765, "beta": 110.06}, "sites": [["Li", "1a", 0, 0, 0], ["Li", "1f", 0, 0.5, 0.5], ["Dy", "1e", 0.5, 0.5, 0], ["Y", "1g", 0.5, 0, 0.5], ["S", "2m", 0.2505, 0, 0.7505], ["S", "2n", 0.2503, 0.5, 0.2498]], "relaxed_in": "r²SCAN", "before_relaxation": {"source": "a calculated one from the Alexandria database", "space_group": "P2/m", "cell": {"a": 6.574, "b": 3.916, "c": 6.78, "beta": 110.07}, "sites": [["Li", "1a", 0, 0, 0], ["Li", "1f", 0, 0.5, 0.5], ["Dy", "1e", 0.5, 0.5, 0], ["Y", "1g", 0.5, 0, 0.5], ["S", "2m", 0.2494, 0, 0.7503], ["S", "2n", 0.2491, 0.5, 0.2496]]}}, "notes_on_the_results": {"notes": ["Through its 6 S, Li1 shares edges with 6 Li, 4 Dy and 2 Y, and corners with 6 Y. Through its 6 S, Li2 shares edges with 6 Li, 2 Dy and 4 Y, and corners with 6 Dy. Through its 6 S, Dy shares edges with 6 Li, 2 Dy and 4 Y, and corners with 6 Li. Through its 6 S, Y shares edges with 6 Li, 4 Dy and 2 Y, and corners with 6 Li.", "No moments survive from a start with parallel spins.", "The band gap is direct, at Γ. The conduction bands are as low at the zone-boundary point k = (0.5, 0.5, −0.5), to within 0.01 eV. Here k is in the reciprocal axes of the conventional cell."]}, "run_times": {"relaxation_and_ground_state": ["The learned potential PET-OMat, first guess at the structure, which DFT may not use (8 atoms): 7 s on 4 vCPUs (Intel Xeon).", "Our DFT code, r²SCAN single point, 2 runs (8 atoms): 18 s (54 k-points, spin-polarised) and 18 s (240 k-points) on 4 vCPUs (Intel Xeon).", "Our DFT code, r²SCAN relaxation (8 atoms, 54 k-points, 6 steps): 19 s on 4 vCPUs (Intel Xeon).", "Our DFT code, r²SCAN single point with band energies, 2 runs (8 atoms, 54 k-points): 8 s (bands at 19 k-points) and 15 s (bands at 136 k-points) on 4 vCPUs (Intel Xeon).", "Together these used 5.7 vCPU-minutes."]}}